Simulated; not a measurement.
{"formula": "KSrP", "space_group": "Pnma", "property": "refractive index and optical absorption", "method": {"name": "r²SCAN+rVV10 by independent particles, moved to HSE06's gap, without excitons, local fields, phonons or spin–orbit coupling", "program": "dft", "known_error": "In our tests on 54 crystals with direct gaps over 1.2 eV, it missed the refractive index measured below the gap by 3% on average, while Abbe numbers were about a quarter too high, and absorption near the edge was often only half the measured."}, "notes": ["The onsets share the error of HSE06's gap. In our tests on 150 semiconductors to which it gave 1 to 4 eV, HSE06 missed the measured gap by 0.3 eV on average, and was up to about 1 eV too narrow in ionic ones.", "The remaining notes are on the crystal's structure and ground state.", "The gap in r²SCAN+rVV10 is typically 20 to 30% too narrow, by our tests."], "caution": "The crystal's structure or ground state is in some doubt; see the notes after the results.", "structure": {"cell": {"a": 10.328, "b": 5.214, "c": 7.466}, "sites": [["K", "4c", 0.0973, 0.25, 0.0407], ["Sr", "4c", 0.139, 0.25, 0.534], ["P", "4c", 0.3674, 0.25, 0.8031]], "relaxed_in": "r²SCAN+rVV10", "starting_structure": "a calculated one from the Alexandria database"}, "values": {"refractive_index_at_long_wavelengths": 2.32, "electronic_permittivity": 5.37, "refractive_index_at_589_nm": 2.71, "refractive_index_at_589_nm_by_polarisation": {"along a": 2.72, "along b": 2.68, "along c": 2.72}, "birefringence_at_long_wavelengths": 0.041, "birefringence_at_589_nm": 0.04, "abbe_number": null, "onset_of_direct_absorption_at_1_per_μm_eV": 2.19, "onset_above_band_gap_eV": 0.23, "onset_of_direct_absorption_at_10_per_μm_eV": 2.59, "direct_absorption_at_589_nm_per_μm": 0, "efficiency_of_an_ideal_solar_cell_0.5_μm_thick_by_direct_absorption_percent": 16.3}, "ground_state": {"method": "r²SCAN+rVV10", "program": "dft", "energy_above_hull_meV_per_atom": 27, "magnetic_order": "none"}, "notes_on_the_results": {"notes": ["Every transition is moved up by 0.33 eV, which makes the least direct gap 2.03 eV, as in HSE06. The band gap in HSE06 is 1.96 eV, and without phonons nothing is absorbed between the two.", "The transition across r²SCAN+rVV10's least direct gap, at Γ, is forbidden or nearly so: its Kane energy 2|p|²/m is under 0.01 eV. The first transition at that point whose mean Kane energy is 1 eV or more lies 0.36 eV higher.", "Some polarisation reaches 1 per μm at 2.17 eV, and at 2.25 eV all of them do, a spread of 0.08 eV. By axis, it is first reached at 2.25 eV along a, 2.22 eV along b and 2.17 eV along c.", "Up to 9 eV, the mean ε₂, smoothed by 0.1 eV, has peaks of 8.4 at 3.6 eV and 7.0 at 4.5 eV.", "The mean index rises by 0.4345 from 656 to 486 nm, for an Abbe number of 3.9, which doesn't count, since the crystal absorbs at or near those wavelengths.", "Sunlight (AM1.5G) offers 15.5 mA/cm² above the band gap of 1.96 eV, of which a film 500 nm thick on a mirror, with no reflection at its front, absorbs 10.7 by direct transitions. With only the radiative loss of a perfect absorber with that gap, a film's efficiency would be 16.3%.", "The remaining notes are on the crystal's structure and ground state.", "The crystal lies 27 meV per atom above another structure of this formula, one from OQMD in space group Pnma too but with its atoms arranged differently."]}, "run_times": {"this_property": ["HSE06 single point with band energies (12 atoms, 45 k-points, bands at 9 k-points): 49 s on 16 vCPUs (Intel Xeon).", "r²SCAN+rVV10 single point with independent-particle optics (12 atoms, 54 k-points, 138 bands, k·p interpolation between the k-points): 1.8 min on 4 vCPUs (Intel Xeon).", "r²SCAN+rVV10 single point with independent-particle optics (12 atoms, 54 k-points, 1 k-point for the optics, 45 empty bands): 57 s on 4 vCPUs (Intel Xeon).", "Together these used 24 vCPU-minutes."]}}